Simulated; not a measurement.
{"material": "amorphous Hf₅₅Sc₂₅Al₂₀ oxynitride with 50% N", "nominal_atomic_percent": {"Al": 8.26, "Hf": 22.73, "N": 29.34, "O": 29.34, "Sc": 10.33}, "how_its_cells_were_made": "The learned potential PET-MAD-S 1.6 cooled 6 melts of about 100 atoms (starting temperature 4000 to 4500 K) at 95 to 270 K/ps, with its pressure corrected to DFT's, to 45% of their starting temperature, and then to 300 K in a few ps. VASP, in r²SCAN+rVV10 without spin, then relaxed each glass's atoms and volume at 0 K. Springs kept the hot anions from pairing. So fast a quench leaves more disorder than a real glass has, and the composition may really crystallise or unmix.", "cell": "Number 6 of 6. One cell's values scatter about the glass's.", "atoms_in_the_cell": {"Al": 9, "Hf": 22, "N": 29, "O": 29, "Sc": 10}, "structure": {"method": "A learned potential's quench, last relaxed in r²SCAN+rVV10 by our DFT code.", "cubic_cell_side_angstrom": 10.783, "positions_angstrom": {"Al": [[9.18, 4.53, 1.23], [2.35, 7.99, 2.27], [7.96, 2.1, 8.77], [4.64, 4.48, 8.3], [4.07, 8.12, 5.28], [2.12, 4.06, 9.96], [9.48, 2.76, 3.36], [7.38, 6.0, 9.11], [7.46, 4.63, 4.15]], "Hf": [[2.95, 9.2, 7.73], [6.42, 1.53, 3.68], [6.27, 10.18, 6.41], [7.28, 6.92, 1.19], [10.32, 8.92, 0.77], [4.51, 6.08, 3.2], [9.66, 6.61, 3.44], [10.69, 9.94, 8.48], [6.33, 6.32, 6.16], [9.0, 7.73, 6.39], [8.37, 9.61, 3.25], [10.76, 2.51, 8.23], [1.28, 7.84, 5.25], [3.43, 0.43, 4.64], [7.52, 9.28, 9.13], [1.56, 4.93, 2.24], [4.15, 6.78, 10.64], [2.79, 10.07, 0.12], [8.56, 0.99, 0.64], [0.91, 0.36, 2.63], [4.17, 3.63, 4.96], [3.22, 1.99, 7.74]], "N": [[8.9, 2.78, 1.61], [6.12, 5.43, 7.95], [1.85, 2.49, 9.02], [2.9, 7.31, 6.5], [3.36, 5.37, 9.35], [0.98, 9.18, 6.86], [6.92, 8.29, 6.87], [2.39, 3.75, 0.92], [9.14, 7.82, 1.91], [2.47, 1.87, 3.43], [4.22, 9.74, 6.01], [8.15, 5.24, 10.64], [2.18, 1.36, 6.08], [5.68, 4.86, 4.57], [6.79, 7.58, 10.03], [8.09, 5.33, 2.57], [7.08, 0.5, 8.0], [8.23, 5.94, 5.35], [9.76, 10.62, 1.97], [8.72, 3.11, 7.46], [2.99, 4.79, 3.78], [1.4, 9.29, 1.51], [7.95, 2.87, 4.41], [3.52, 4.04, 6.82], [5.47, 5.82, 1.33], [9.61, 8.46, 4.59], [10.48, 1.48, 4.31], [10.24, 0.76, 7.3], [7.47, 0.02, 4.89]], "O": [[4.82, 0.14, 3.17], [9.14, 8.82, 8.01], [4.06, 0.19, 8.36], [2.78, 6.48, 1.43], [0.06, 7.91, 9.89], [5.44, 7.36, 4.6], [0.11, 6.48, 6.17], [1.7, 9.97, 4.2], [4.84, 2.79, 8.83], [6.75, 10.44, 10.61], [0.88, 6.96, 3.25], [5.02, 1.75, 5.24], [0.52, 3.82, 6.57], [3.16, 7.8, 3.81], [10.71, 4.17, 3.52], [9.25, 10.06, 10.16], [0.68, 4.85, 9.03], [3.98, 8.68, 1.25], [3.57, 8.4, 9.49], [8.94, 6.18, 8.12], [1.71, 10.2, 9.25], [7.24, 0.44, 2.2], [7.01, 2.33, 10.31], [1.87, 0.93, 0.97], [10.67, 5.43, 1.03], [9.5, 1.86, 9.74], [6.76, 8.58, 2.41], [4.36, 0.58, 0.43], [5.49, 2.81, 2.29]], "Sc": [[3.41, 2.17, 1.63], [5.59, 10.0, 1.56], [5.51, 1.02, 9.56], [9.49, 4.8, 6.68], [6.63, 3.85, 0.99], [10.17, 6.08, 9.86], [1.2, 2.89, 4.8], [2.01, 5.41, 7.35], [8.66, 1.56, 5.96], [0.57, 0.13, 5.72]]}}, "density": {"method": "The volume that VASP's r²SCAN+rVV10 gave after the learned potential's quench.", "known_error": "It was 4% from the measured density (root mean square) in 45 oxide glasses and dense films.", "g_per_cm3": 7.27}, "thermal_conductivity": {"method": "Calculated by the harmonic theory of Allen and Feldman, in r²SCAN+rVV10 without spin, by our plane-wave PAW DFT code. That relaxed the cell's atoms again at its volume, to 0.003 eV/Å, and found its force constants by perturbation theory, at 500 eV and Γ. They were interpolated to 4×4×4 wavevectors, with the long-ranged forces of the Born charges. A mode's diffusivity sums its couplings to the others by the heat flux, and we gave that sum's delta function a Gaussian's standard deviation of 1.3 meV, which is four spacings of the lower half of the modes. The modes have Bose–Einstein statistics, and the structure is frozen at every temperature. Anharmonicity, the long free paths of sound waves, any electrons' heat and a film's interfaces are left out.", "known_error": "It usually reads low, and it failed its check on films. For about 55 bulk oxide glasses at room temperature, it gave a median 0.8 of the measured value, and 0.65 to 1.1 for eight in ten. About a quarter of those were measured as diffusivities, which we multiplied by our own heat capacities. For 19 oxide and nitride films the median was 0.8 too, but that range was 0.5 to 1.6, and it predicted the changes between one laboratory's films no better than assuming none. In–Zn and In–Ga–Zn oxides read 0.45 to 0.75, and no oxide of Hf or Zr could be checked. Other temperatures are nearly unchecked, and the cold values can be much lower still, as Si₃N₄'s was at 100 K.", "at_300_k_w_per_m_k": 0.807, "along_x_y_and_z_at_300_k_w_per_m_k": [0.817, 0.754, 0.85], "by_temperature_w_per_m_k": {"100 K": 0.381, "150 K": 0.534, "200 K": 0.654, "250 K": 0.743, "300 K": 0.807, "400 K": 0.89, "500 K": 0.936, "600 K": 0.965}}, "dielectric_response": {"method": "Perturbation theory in r²SCAN+rVV10 by our DFT code, on a shifted 2×2×2 mesh, with the ions' part from the harmonic modes at Γ. One soft mode can dominate that part in a cell.", "known_error": "These weren't themselves checked against measurements. In 356 oxide cells both constants were a median 2% above those of a method in VASP, whose static constant erred by about 25% against measured oxides. That one was 1.6 to 1.8 times too high for five of nine films with much La or Zr, and only 0.4 to 0.6 of the four highest measured constants, those of Nb₂O₅, SrTa₂O₆, LaLuO₃ and a bismuth borate.", "electronic_dielectric_constant": 5.31, "static_dielectric_constant": 25.6, "mean_born_charges_e": {"Al": 2.72, "Hf": 4.64, "N": -3.04, "O": -2.61, "Sc": 3.7}}, "notes_on_the_results": {"remarks": ["1 of the 6 melts showed Bragg peaks at first, and ended amorphous only when cooled again, faster."]}, "run_times": ["r²SCAN+rVV10 relaxation, perturbation theory with a field and Allen–Feldman sums in our DFT code (99 atoms): 895 s on 16 vCPUs (AMD EPYC)."]}